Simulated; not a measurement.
{"formula": "Rb2MnS3", "space_group": "Cmce", "property": "band gap", "method": {"name": "HSE06, without phonons or spin–orbit coupling", "program": "dft", "known_error": "In our tests on 44 magnetic insulators of 3d metals, HSE06 missed the measured gap, mostly an edge of absorption, by 0.7 eV on average, and was usually too wide."}, "notes": ["The least direct gap is taken within one spin.", "HSE06's band edges were sought on its k-mesh, at points where the ground state's bands lie at or near their edges, and where its own levels pointed to a narrower gap. So a place that symmetry doesn't fix is usually taken from those bands, and is only rough.", "HSE06 can hold up moments and open a false gap in a compound that is really a metal, as many with one d electron or a mixed valence are.", "Coordinates of k are in the reciprocal axes of the conventional cell.", "The remaining notes are on the crystal's structure and ground state.", "r²SCAN+rVV10 can choose the wrong magnetic order, or give one to a crystal that really has none."], "caution": "The crystal's structure or ground state is in some doubt; see the notes after the results.", "structure": {"cell": {"a": 6.869, "b": 13.058, "c": 15.683}, "sites": [["Rb", "8f", 0, 0.0695, 0.1531], ["Rb", "8f", 0, 0.1401, 0.5718], ["Mn", "8f", 0, 0.2571, 0.3341], ["S", "8e", 0.25, 0.2966, 0.25], ["S", "8f", 0, 0.0981, 0.3625], ["S", "8f", 0, 0.1535, 0.9473]], "relaxed_in": "r²SCAN+rVV10", "starting_structure": "a calculated one from the Alexandria database"}, "values": {"band_gap_eV": 0.74, "gap_type": "indirect", "valence_top_at": "near k = (0.31, 1, 0)", "conduction_bottom_at": "zone-boundary point k = (0, 1, 0)", "least_direct_gap_eV": 0.82, "least_direct_gap_at": "zone-boundary point k = (0, 1, 0)"}, "ground_state": {"method": "r²SCAN+rVV10", "program": "dft", "energy_above_hull_meV_per_atom": 78, "band_gap_eV": 0.19, "magnetic_order": "ferromagnetic"}, "notes_on_the_results": {"notes": ["At their nearest, the two edges' k-points lie 0.29 Å⁻¹ apart.", "Both edges belong to the majority spin.", "The remaining notes are on the crystal's structure and ground state.", "Calculated moments can open a gap as narrow as this crystal's in one that is really a metal, as r²SCAN's do in TaSe₂, though a real gap may also be wider."]}, "run_times": {"this_property": ["HSE06 single point with band energies, 3 runs (24 atoms, 12 k-points, bands at 5 k-points, spin-polarised): 57 to 64 s each on 32 vCPUs (Intel Xeon), summing to 3.0 min.", "PBEsol+U single point, 2 runs (24 atoms, 9 k-points, spin-polarised): 16 to 19 s each on 4 vCPUs (Intel Xeon).", "PBEsol+U search for the lowest filling of the orbitals (24 atoms, 9 k-points, spin-polarised, light settings): 2.3 min on 4 vCPUs (Intel Xeon).", "Together these used 1.8 vCPU-hours."]}}